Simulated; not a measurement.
{"formula": "LiSbBr6", "space_group": "C2/m", "property": "Mössbauer parameters", "of": {"nucleus": "121Sb"}, "method": {"name": "r²SCAN+rVV10", "program": "dft", "known_error": "In our tests its isomer shifts missed 16 measured ones by 0.5 mm/s on average, and its quadrupole couplings missed 83 measured ones of various elements, three of them Sb's, by 10% in the median."}, "notes": ["The parameters are for atoms at rest. Velocities are for the γ ray of 37.13 keV. The coupling is eQVzz, for the ground level's tabulated quadrupole moment Q of −543 mb (Stone, IAEA, INDC(NDS)-0833, 2021).", "The isomer shift is against InSb, from the density at the nucleus by a straight line that is fitted to the measured shifts of 16 sites. In our tests that line put InSb itself at +0.47 mm/s, and not at zero. How well it ranks similar crystals hasn't been tested.", "Spin–orbit coupling is left out, which can move the gradients at and beside Sb. In our tests it moved some heavy elements' by next to nothing, and Bi's in Bi₂Se₃ by over half."], "caution": "The crystal's structure or ground state is in some doubt; see the notes after the results.", "structure": {"cell": {"a": 8.462, "b": 13.144, "c": 6.679, "beta": 129.51}, "sites": [["Li", "2a", 0, 0, 0], ["Sb", "2c", 0, 0, 0.5], ["Br", "4i", 0.3169, 0, 0.5252], ["Br", "8j", 0.1593, 0.1364, 0.8576]], "relaxed_in": "r²SCAN+rVV10", "starting_structure": "a calculated one from the Alexandria database"}, "values": {"sites": {"Sb": {"isomer_shift_mm_per_s": 2.65, "quadrupole_coupling_mm_per_s": 0.27, "Vzz_1e21_V_per_m2": -0.62, "asymmetry": 0.44, "Vzz_axis": "at 47° to its shortest bond (to Br)"}}}, "ground_state": {"method": "r²SCAN+rVV10", "program": "dft", "energy_above_hull_meV_per_atom": 36, "magnetic_order": "none"}, "notes_on_the_results": {"notes": ["By Löwdin's projections, Sb's valence shell holds 1.41 s and 2.37 p electrons, of which the p orbital along the axis of Vzz holds 0.81 electrons, and the two across it 0.78 each on average. These counts move charge from anions to cations, so they compare only between sites with like neighbours, and to about 0.03 electron. In our tests an imbalance of under 0.2 electron followed the gradient poorly. In a few test crystals an s electron was worth about −19 mm/s of shift, and a p electron +1.", "The remaining notes are on the crystal's structure and ground state.", "At its size, the gap in r²SCAN+rVV10 is typically 20 to 40% too narrow, by our tests, and can be under half the real one."]}, "run_times": {"this_property": ["r²SCAN+rVV10 single point with electric field gradients (8 atoms, 144 k-points): 24 s on 4 vCPUs (Intel Xeon).", "r²SCAN+rVV10 single point (8 atoms, 144 k-points): 40 s on 4 vCPUs (Intel Xeon).", "Together these used 4.3 vCPU-minutes."]}}